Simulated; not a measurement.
{"formula": "Sc8C3NSe3", "space_group": "R-3m", "property": "Bader charges", "method": {"name": "r²SCAN, with Bader's analysis of the density", "program": "our DFT code", "known_error": "In our tests on over 100 crystals, our DFT code's and VASP's mean charges of an element differed by 0.01 e in the median, and by about 0.3 e at most, in perchlorates, where our DFT code's match a calculation with all the electrons."}, "notes": ["Sites are numbered by element in the order of the structure's list, and are given only where an element's atoms differ by 0.05 e or more.", "A Bader charge is not an oxidation state: in a salt it's usually smaller, and in an alloy it also counts how the atoms share the space.", "Our own script averages the atoms' charges, and gives any maximum of the density on a bond between two like atoms of a non-metal or metalloid to those atoms.", "Electrons between the atoms, as in an electride, count as an atom's unless the density has a maximum there."], "structure": {"cell": {"a": 6.886, "c": 18.237}, "sites": [["Sc", "6c", 0, 0, 0.2323], ["Sc", "18h", 0.1655, 0.8345, 0.1008], ["C", "9d", 0.5, 0, 0.5], ["N", "3b", 0, 0, 0.5], ["Se", "9e", 0.5, 0, 0]], "relaxed_in": "r²SCAN", "starting_structure": "a calculated one from the Alexandria database"}, "values": {"mean_charges_e": {"Sc": 1.65, "C": -2.34, "N": -1.93, "Se": -1.43}, "charges_of_unlike_sites_e": {"Sc1": 1.72, "Sc2": 1.63}, "mean_basin_volumes_Å3": {"Sc": 11.4, "C": 19.9, "N": 16.3, "Se": 27.4}}, "ground_state": {"method": "r²SCAN", "program": "our DFT code", "energy_above_hull_meV_per_atom": 34, "magnetic_order": "none"}, "run_times": {"this_property": ["Our DFT code, r²SCAN single point with Bader charges (15 atoms, 7×7×7 k-mesh): 47 s on 4 vCPUs (AMD EPYC)."]}}